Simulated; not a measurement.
{"formula": "V2(SO4)3", "space_group": "C2/c", "property": "lattice thermal conductivity", "of": {"temperature_K": 300}, "method": {"name": "the phonons' Boltzmann equation with three-phonon, four-phonon and isotope scattering but none by spins, and wave-like tunnelling between branches, on forces from r²SCAN+U", "program": "The DFT code, and phono3py 4.13, with our own scripts for the force constants, the four-phonon rates and the isotopes' scattering", "known_error": "In our test of r²SCAN near 300 K on 44 crystals that are bonded in three dimensions, it lay typically 13% above single crystals' measured values and 50% above polycrystals', and one in ten was off by a factor of 2. None of those was a metal or a magnet, or held hydrogen. Our first tests had four-phonon rates from the quartic constants alone. With this record's method, on r²SCAN's or r²SCAN+rVV10's forces from the DFT code, 68 crystals' conductivities near 300 K lay a median of 12% above their measured values, and missed them by a factor of 1.3 on average. Most of those have no molecular ion."}, "notes": ["The crystal is taken as perfectly ordered, and any mixing of its elements on one kind of site, as in a solid solution, would usually lower the conductivity, and greatly if their masses differ widely.", "The conductivity is a mean over directions, for the perfect lattice as it is at 0 K, whether or not that survives to this temperature.", "The force constants were fitted to the forces in 70 randomly displaced supercells, with Born charges found by perturbation theory with PBEsol+U, on the crystal as relaxed in that, with a U of 2.4 eV on V.", "The forces are those of the ferromagnetic state that was calculated, at 0 K. Heat that the spins carry is left out, and so is their scattering of phonons. That scattering would lower the lattice's part, above all where the spins are disordered. In our test at 300 K, MnF₂, MnO and MnTe, and NiO and Fe₂O₃ with a U, came out at 0.7 to 1.4 times their measured conductivities, but Cr₂O₃ at 3.4 times.", "The strongest bonds set the cubic forces' share, which says little of a loosely held atom.", "The carriers' medians are weighted by the heat that each mode carries, and that of the free path needn't be the product of the other two. These medians follow whichever modes still carry the heat, so more scattering can raise them.", "Branches are counted from the lowest at each wavevector.", "The phonons' mesh has 150 wavevectors, and a listed mode's share of the heat is that of all its equivalent wavevectors together. The modes nearest Γ also stand for the longer waves that the mesh misses, so their shares, and those of the lowest frequencies, depend on the mesh. The four-phonon rates are sampled at random, so the lifetime and share of a mode that is scattered mostly that way can be far off.", "Tunnelling between branches is in the conductivity, and is left out of the shares of the heat and of the medians.", "An element's sites are numbered in the order in which the structure lists them.", "The heat capacity and the diffusivity too are the vibrations' alone.", "Wavevectors q are in the reciprocal axes of the conventional cell.", "The remaining notes are on the crystal's structure and ground state.", "In our tests on oxides, the gap in r²SCAN with a U missed measured ones by 0.5 eV on average, and was about as often too wide as too narrow.", "r²SCAN+U can choose the wrong magnetic order, or give one to a crystal that really has none."], "caution": "The crystal's structure or ground state is in some doubt; see the notes after the results.", "structure": {"cell": {"a": 12.728, "b": 7.934, "c": 8.643, "beta": 113.5}, "sites": [["V", "8f", 0.127, 0.2421, 0.0194], ["S", "4e", 0, 0.4408, 0.25], ["S", "8f", 0.1438, 0.135, 0.6644], ["O", "8f", 0.0198, 0.125, 0.6181], ["O", "8f", 0.0681, 0.3335, 0.1861], ["O", "8f", 0.0789, 0.4527, 0.8866], ["O", "8f", 0.1858, 0.0367, 0.1485], ["O", "8f", 0.1787, 0.2616, 0.5795], ["O", "8f", 0.2, 0.1682, 0.8584]], "relaxed_in": "r²SCAN+U (U = 1 eV on V)", "starting_structure": "a calculated one from the Alexandria database"}, "values": {"conductivity_W_per_m_K": 2.3, "conductivity_by_axis_W_per_m_K": {"a": 2.5, "b": 1.8, "c": 2.7}, "isotopically_pure_conductivity_W_per_m_K": 2.3, "conductivity_in_100_nm_grains_W_per_m_K": 1.9, "conductivity_by_axis_within_one_100_nm_grain_W_per_m_K": {"a": 1.9, "b": 1.6, "c": 2.3}, "frequency_below_which_heat_is_carried_in_100_nm_grains_cm-1": {"50%": 68, "90%": 269}, "percent_of_heat_by_the_lowest_three_branches_in_100_nm_grains": 55, "lattice_thermal_diffusivity_mm2_per_s": 1.0, "isochoric_heat_capacity_MJ_per_m3_K": 2.23, "heat_carriers": {"median_free_path_nm": 21, "median_speed_km_per_s": 3.3, "median_lifetime_ps": 5.7, "percent_of_heat_capacity_that_carries_half_the_heat": 0.45}, "frequency_below_which_heat_is_carried_cm-1": {"50%": 61, "90%": 243}, "percent_of_heat_by_frequency_cm-1": {"0 to 50": 39, "50 to 100": 32, "100 to 150": 10, "150 to 200": 6, "200 to 250": 4, "250 to 300": 3, "300 to 350": 2, "over 350": 4}, "percent_of_heat_by_branch": {"1": 22, "2": 28, "3": 14, "4": 3, "5": 2, "6": 2, "7 to 102": 29}, "modes_that_carry_the_most_heat": [{"branch": 3, "at": "q = (1/3, 0, 0)", "equivalent_wavevectors": 2, "frequency_cm-1": 63, "speed_km_per_s": 6.0, "lifetime_ps": 10, "percent_of_heat": 5.4}, {"branch": 1, "at": "q = (1/3, 0, 0)", "equivalent_wavevectors": 2, "frequency_cm-1": 34, "speed_km_per_s": 3.7, "lifetime_ps": 24, "percent_of_heat": 5.0}, {"branch": 2, "at": "q = (1/3, 0, 0)", "equivalent_wavevectors": 2, "frequency_cm-1": 35, "speed_km_per_s": 4.0, "lifetime_ps": 20, "percent_of_heat": 4.6}, {"branch": 1, "at": "q = (0, 0, 1/5)", "equivalent_wavevectors": 2, "frequency_cm-1": 36, "speed_km_per_s": 4.2, "lifetime_ps": 16, "percent_of_heat": 3.6}, {"branch": 3, "at": "q = (0, 0, 1/5)", "equivalent_wavevectors": 2, "frequency_cm-1": 57, "speed_km_per_s": 6.3, "lifetime_ps": 6.8, "percent_of_heat": 3.6}, {"branch": 2, "at": "q = (0, 0, 1/5)", "equivalent_wavevectors": 2, "frequency_cm-1": 38, "speed_km_per_s": 4.2, "lifetime_ps": 14, "percent_of_heat": 3.4}, {"branch": 2, "at": "q = (1/3, 0, −1/5)", "equivalent_wavevectors": 2, "frequency_cm-1": 37, "speed_km_per_s": 4.0, "lifetime_ps": 15, "percent_of_heat": 3.4}, {"branch": 2, "at": "q = (0, 1/5, 0)", "equivalent_wavevectors": 2, "frequency_cm-1": 37, "speed_km_per_s": 4.2, "lifetime_ps": 13, "percent_of_heat": 3.3}], "heat_capacity_weighted_anharmonic_linewidth_percent_of_frequency": 2.4, "cubic_forces_at_classical_thermal_displacements_percent_of_harmonic": 14, "four_phonon_percent_of_heat_carrying_phonons_scattering": 17, "tunnelling_percent_of_conductivity": 23}, "ground_state": {"method": "r²SCAN+U", "program": "dft", "energy_above_hull_meV_per_atom": 59, "magnetic_order": "ferromagnetic"}, "notes_on_the_results": {"notes": ["The isotopes' scattering is by Tamura's formula, with each atom's density of modes from our own sum over 9,803 wavevectors, in place of phono3py's widths.", "The four-phonon rates are our own sum of the golden rule. Beside the quartic constants, their amplitude has the cubic ones in second order, which cancel much of the quartic term where stiff bonds swing.", "Resonances, which the three-phonon rates already count, are subtracted from the four-phonon ones, and a rate that then falls below zero is set to zero.", "The conductivity along a may not be converged, since the mesh of phonons has no more wavevectors along a than the coarser one that checks it.", "The value along b is rough, since in the relaxation-time approximation it changes by 27% between a coarser mesh of phonons and this one.", "The conductivity would be 18% higher without four-phonon scattering, and unchanged in the relaxation-time approximation.", "Our own correction for the longest sound waves, which phono3py's mesh samples poorly, gives 16% of the conductivity.", "The grains' walls are taken to scatter every phonon. The conductivity in grains includes 0.54 W/(m K) of tunnelling, which was calculated again with the walls' scattering added to the modes' widths. The values by axis within one grain include tunnelling.", "Tunnelling isn't calculated again for the mean values without four-phonon scattering and with one isotope of each element, but is held at 0.54 W/(m K).", "By the fitted force constants, the lowest optical mode at Γ is 78 cm⁻¹, with 92% of its kinetic energy on O (47% on O2 and 34% on O3); and the lowest mode of the waves that double the cell, at q = (1/2, 1/2, 0), is 49 cm⁻¹, with 81% of its kinetic energy on O (32% on O2 and 25% on O3) and 11% on S. A mode can be low because its atoms are heavy, so these shares needn't show which atom is held most loosely.", "A separate calculation of its harmonic spectrum, by frozen waves, found no imaginary mode at its own wavevectors.", "The remaining notes are on the crystal's structure and ground state.", "The crystal lies 59 meV per atom above another structure of this formula, one from the Materials Project in space group P2_1/c."]}, "run_times": {"this_property": ["Drawing of randomly displaced supercells: 4 s on 4 vCPUs (AMD EPYC).", "r²SCAN+U single point, 74 runs (spin-polarised): from 32 s (102 atoms, 4 k-points) to 21 min (170 atoms, 2×2×2 k-mesh) on 16 vCPUs, summing to 4.6 h.", "PBEsol+U single point, 2 runs (34 atoms, 24 k-points, spin-polarised): 24 to 45 s each on 4 vCPUs (Intel Xeon).", "PBEsol+U single point (34 atoms, 96 k-points, spin-polarised): 16 s on 16 vCPUs (AMD EPYC).", "PBEsol+U search for the lowest filling of the orbitals (34 atoms, 9 k-points, spin-polarised, light settings): 4.3 min on 4 vCPUs (Intel Xeon).", "PBEsol+U relaxation (34 atoms, 24 k-points, spin-polarised, 9 steps): 18 s on 16 vCPUs (AMD EPYC).", "PBEsol+U single point with band energies, 2 runs (34 atoms, 96 k-points, spin-polarised): 38 s (bands at 61 k-points) and 60 s (bands at 5 k-points) on 16 vCPUs.", "PBEsol+U DFPT permittivity and Born charges with their ground state (34 atoms, 60 k-points, 96-point k-mesh for the field's response in a reduced basis, spin-polarised): 15 min on 16 vCPUs (Intel Xeon).", "phono3py and our own script, phonon Boltzmann transport with three-phonon scattering and randomly sampled four-phonon processes, after a fit of force constants to given forces (34 atoms, 150 three-phonon q-points): 22 min on 16 vCPUs (AMD EPYC).", "Together these used 85 vCPU-hours."]}}